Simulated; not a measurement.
{"formula": "RbMnCl3·2H2O", "space_group": "P-1", "property": "Bader charges", "method": {"name": "r²SCAN+U (U = 1.7 eV on Mn), with Bader's analysis of the density", "program": "our DFT code", "known_error": "In our tests on over 100 crystals, our DFT code's and VASP's mean charges of an element differed by 0.01 e in the median, and by about 0.3 e at most, in perchlorates, where our DFT code's match a calculation with all the electrons."}, "notes": ["A Bader charge is not an oxidation state: in a salt it's usually smaller, and in an alloy it also counts how the atoms share the space.", "Our own script averages the atoms' charges, and gives any maximum of the density on a bond between two like atoms of a non-metal or metalloid to those atoms.", "The remaining notes are on the crystal's structure and ground state.", "In our tests on five chlorides and bromides, the gap in r²SCAN with a U was up to 1.5 eV too narrow.", "r²SCAN+U can choose the wrong magnetic order, or give one to a crystal that really has none."], "structure": {"cell": {"a": 6.579, "b": 7.024, "c": 8.997, "alpha": 91.91, "beta": 108.27, "gamma": 113.06}, "sites": [["Rb", "2i", 0.24, 0.0642, 0.3291], ["Mn", "2i", 0.4989, 0.3309, 0.8308], ["O", "2i", 0.2487, 0.7523, 0.999], ["O", "2i", 0.2439, 0.4251, 0.6701], ["H", "2i", 0.0866, 0.7164, 0.9907], ["H", "2i", 0.1239, 0.4544, 0.694], ["H", "2i", 0.2491, 0.4735, 0.5704], ["H", "2i", 0.2687, 0.8158, 0.9065], ["Cl", "2i", 0.2601, 0.5801, 0.3465], ["Cl", "2i", 0.2545, 0.2816, 0.0085], ["Cl", "2i", 0.2728, 0.9533, 0.693]], "relaxed_in": "r²SCAN+U (U = 1.7 eV on Mn)", "starting_structure": "a measured one from the Crystallography Open Database"}, "values": {"mean_charges_e": {"Rb": 0.88, "Mn": 1.53, "O": -1.27, "H": 0.62, "Cl": -0.78}, "mean_basin_volumes_Å3": {"Rb": 27.6, "Mn": 10.9, "O": 18.3, "H": 2.2, "Cl": 31.7}}, "ground_state": {"method": "r²SCAN+U", "program": "our DFT code", "energy_above_hull_meV_per_atom": 0, "magnetic_order": "antiferromagnetic"}, "run_times": {"this_property": ["Our DFT code, r²SCAN+U single point with Bader charges (44 atoms, 72 k-points, spin-polarised): 74 s on 16 vCPUs (AMD EPYC)."]}}